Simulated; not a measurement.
{"formula": "VSbF2", "space_group": "C2/m", "property": "lattice thermal conductivity", "of": {"temperature_K": 300}, "method": {"name": "harmonic phonons by finite displacements in r²SCAN+U+rVV10", "program": "Our DFT code for the forces and phonopy 4.13 for the interpolation, with our own scripts for the force constants and sums", "known_error": "In our tests of r²SCAN, 11 of 136 crystals with a measured structure had an imaginary mode, and in 7 crystals whose lowest mode was at 20i to 73i cm⁻¹, VASP's lay within 9 cm⁻¹ of it."}, "notes": ["The electrons are smeared by 0.15 eV, which weakens any anomaly that comes from the Fermi surface.", "r²SCAN can invent an imaginary mode in a magnetic metal: in our test it gave a stable ferromagnet (hcp Co) a large one, in two programs.", "The k-points can move a metal's low modes far: in our tests a denser mesh raised one by half in one metal, and made a large imaginary one real in another.", "Wavevectors q are in the reciprocal axes of the conventional cell.", "The values leave out spin–orbit coupling.", "The remaining notes are on the crystal's structure and ground state.", "r²SCAN+U+rVV10 can choose the wrong magnetic order, or give one to a crystal that really has none.", "With a U, an order of the d orbitals can distort a crystal far more than it really does."], "caution": "Some of these results are doubtful; see the notes after them.", "values": {"conductivity_W_per_m_K": null}, "structure": {"cell": {"a": 5.41, "b": 3.229, "c": 8.44, "beta": 91.14}, "sites": [["V", "2a", 0, 0, 0], ["Sb", "2c", 0, 0, 0.5], ["F", "4i", 0.3419, 0, 0.1158]], "relaxed_in": "r²SCAN+U+rVV10 (U = 1 eV on V)", "starting_structure": "a calculated one from the Alexandria database"}, "ground_state": {"method": "r²SCAN+U+rVV10", "program": "our DFT code", "energy_above_hull_meV_per_atom": 294, "magnetic_order": "antiferromagnetic"}, "notes_on_the_results": {"notes": ["No conductivity was calculated, since the Boltzmann equation needs every phonon to be real.", "The imaginary modes weren't calculated again with more k-points, although too few can make one where the bands are steep.", "There are imaginary modes at 11 of the 14 wavevectors that were calculated. The lowest calculated mode is 77i cm⁻¹ at q = (1/2, 1/2, 0). It has 100% of its kinetic energy on Sb, and moves the atoms mostly along a. Sb moves furthest. So the crystal, as calculated, would distort at 0 K, unless zero-point motion prevents it. Heat can make such a structure stable, which harmonic phonons can't show.", "Its d or f orbitals are ordered, and how its modes split depends on which of their states the search found.", "The remaining notes are on the crystal's structure and ground state.", "The crystal's relaxation began in space group R-3m with 4 atoms in the primitive cell, and didn't keep that symmetry.", "The crystal comes out as a metal with its U, which suits insulators: a U favours moments, and an order of charges or orbitals that would open a gap can be missed."]}, "run_times": {"this_property": ["Our DFT code, r²SCAN+U+rVV10 single point, 83 runs (spin-polarised): from 24 s (8 atoms, 960 k-points) to 3.9 min (32 atoms, 240 k-points) on 16 vCPUs, summing to 2.8 h.", "phonopy, phonon spectrum and thermal properties from given force constants (4 atoms): 2 s on 4 vCPUs (AMD EPYC).", "phonopy, phonon density of states from given force constants (4 atoms): 1 s on 4 vCPUs (AMD EPYC).", "Together these used 45 vCPU-hours."]}}